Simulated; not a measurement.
{"formula": "CsInCl3", "space_group": "I4/m", "property": "relaxed structure and ground state", "method": {"name": "optB86b-vdW", "program": "VASP 6.6.1", "in_general": "The crystal is relaxed with density functional theory in VASP, a plane-wave PAW code, using optB86b-vdW, a nonlocal van der Waals functional, with spin. DFT starts from a learned potential's guess (PET-MAD or PET-OMat) where that lies near the starting structure, and from the starting structure too where the guess goes far. A few collinear magnetic orders are tried wherever a moment survives, and the relaxation keeps the starting symmetry unless such an order lowers it. All this is at 0 K, for perfectly ordered crystals, without zero-point energy, spin–orbit coupling or a Hubbard U. VASP gives the energies, forces and stresses, and our own optimiser moves the atoms and the cell, with the stress corrected for the finite cutoff."}, "structure": {"cell": {"a": 16.912, "c": 11.015}, "sites": [["Cs", "4d", 0, 0.5, 0.25], ["Cs", "16i", 0.109, 0.2121, 0.2198], ["In", "2a", 0, 0, 0], ["In", "2b", 0, 0, 0.5], ["In", "8h", 0.092, 0.693, 0], ["In", "8h", 0.2473, 0.4163, 0], ["Cl", "4e", 0, 0, 0.2699], ["Cl", "8h", 0.0485, 0.8368, 0], ["Cl", "8h", 0.0512, 0.3521, 0], ["Cl", "8h", 0.1368, 0.5521, 0], ["Cl", "8h", 0.236, 0.7405, 0], ["Cl", "8h", 0.3633, 0.564, 0], ["Cl", "16i", 0.0936, 0.6991, 0.2339]], "relaxed_in": "optB86b-vdW", "starting_structure": "a calculated one from the Open Quantum Materials Database", "before_relaxation": {"space_group": "I4/m", "cell": {"a": 17.144, "c": 11.125}, "sites": [["Cs", "4d", 0, 0.5, 0.25], ["Cs", "16i", 0.1081, 0.2121, 0.2206], ["In", "2a", 0, 0, 0], ["In", "2b", 0, 0, 0.5], ["In", "8h", 0.0928, 0.6943, 0], ["In", "8h", 0.244, 0.4163, 0], ["Cl", "4e", 0, 0, 0.2711], ["Cl", "8h", 0.0482, 0.8363, 0], ["Cl", "8h", 0.0486, 0.351, 0], ["Cl", "8h", 0.1374, 0.5544, 0], ["Cl", "8h", 0.2351, 0.7421, 0], ["Cl", "8h", 0.3642, 0.5626, 0], ["Cl", "16i", 0.0942, 0.6995, 0.2325]]}}, "values": {"volume_Å3_per_atom": 31.51, "density_g_per_cm3": 3.73, "formation_energy_eV_per_atom": -1.676, "band_gap_eV": 1.78, "least_direct_gap_eV": 1.9, "magnetic_order": "none"}, "notes_on_the_results": {"notes": ["Relaxed CsInCl₃: space group I4/m, 50 atoms in the primitive cell, 31.51 Å³ per atom, 3.73 g/cm³", "Neighbours: Cs1 has 12 Cl (4 at 3.70, 4 at 3.72 and 4 at 3.82 Å) [CsCl₁₂ cuboctahedron]. Cs2 has 11 Cl at 3.42 to 4.12 Å. In1 has 6 Cl (4 at 2.88 and 2 at 2.97 Å) [InCl₆ octahedron]. In2 and In3 have 6 Cl at 2.50 to 2.58 Å [InCl₆ octahedron]. In4 has 7 Cl at 2.96 to 3.49 Å [distorted InCl₇ pentagonal bipyramid]. Cl1, Cl2, Cl4 and Cl7 have 2 In (1 at 2.50 to 2.58 and 1 at 2.88 to 3.05 Å) (159 to 180° apart) and 4 Cs at 3.66 to 4.12 Å. Cl3 has 2 In at 2.54 and 3.49 Å and 4 Cs (2 at 3.52 and 2 at 3.82 Å). Cl5 has 2 In at 2.57 and 3.06 Å (166° apart) and 4 Cs (2 at 3.54 and 2 at 3.90 Å). Cl6 has 3 In (1 at 2.55, 1 at 3.18 and 1 at 3.32 Å) and 2 Cs at 3.42 Å.", "Formation energy: −1.676 eV per atom, from bcc Cs (space group Im-3m), tetragonal In (space group I4/mmm) and Cl₂ molecules.", "Magnetism: no moments survive from a start with parallel spins.", "Band gap (optB86b-vdW): 1.78 eV, indirect, from the zone-boundary point k = (0.5, 0.5, 0) to the zone-boundary point k = (0.5, 0, 0.5). The least direct gap is 1.90 eV, at the zone-boundary point k = (0.5, 0, 0.5). Here k is in the reciprocal axes of the conventional cell."]}, "run_times": {"this_calculation": ["The learned potential PET-MAD, first guess at the structure, which DFT may not use (50 atoms): 18 s on 4 vCPUs (AMD EPYC).", "VASP, optB86b-vdW single point (50 atoms, 4 k-points, spin-polarised, light settings): 11 min on 32 vCPUs (AMD EPYC).", "The learned potential PET-OMat, finite-difference Hessian to precondition DFT's relaxation, 2 runs (50 atoms): 11 to 12 s each on 4 vCPUs (Intel Xeon).", "VASP, optB86b-vdW relaxation, 2 runs (50 atoms): 36 min (4 k-points, 6 steps) and 51 min (3×3×3 k-mesh, 3 steps) on 32 vCPUs (AMD EPYC).", "VASP, optB86b-vdW single point with band energies (50 atoms, 2×2×2 k-mesh, bands at 73 k-points): 2.0 h on 32 vCPUs (AMD EPYC).", "Together these used 117 vCPU-hours."]}}